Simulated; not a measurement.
{"formula": "FeSbF4", "space_group": "C2/m", "property": "infrared spectrum", "method": {"name": "PBEsol+U (U = 3.5 eV on Fe), from the harmonic vibrations at Γ and the Born charges", "program": "dft", "known_error": "In our tests of r²SCAN on 200 measured infrared and Raman lines of 41 crystals, half of the frequencies were within 1.6% and nine in ten within 7%, soft ones worst, but no intensity was compared with a measurement; none of those tests was on a magnet or was in PBEsol+U."}, "notes": ["By symmetry, the optical modes are 12Ag + 6Bg, seen in Raman spectra alone; and 5Au + 10Bu, seen in infrared spectra alone.", "Only a few kinds of bond are examined in naming a mode's motion, so it may also stretch others.", "The lines are at their harmonic, transverse frequencies, and a negative one is imaginary. Stability away from Γ wasn't calculated. Intensities are areas, averaged over directions and for a mole of the formula as it's written. A relative one has the largest as 100, and is null where symmetry forbids the line. Brackets give the direction of the field that is absorbed. Only the main shares of the kinetic energy are given.", "The values leave out spin–orbit coupling.", "The remaining notes are on the crystal's structure and ground state.", "In our tests on five chlorides and bromides, the gap in r²SCAN with a U was up to 1.5 eV too narrow. We have tested no fluoride, whose gap may be several eV too narrow.", "r²SCAN+U can choose the wrong magnetic order, or give one to a crystal that really has none."], "caution": "The crystal's structure or ground state is in some doubt; see the notes after the results.", "structure": {"cell": {"a": 14.043, "b": 4.568, "c": 7.25, "beta": 118.93}, "sites": [["Fe", "4i", 0.1068, 0, 0.2314], ["Sb", "4i", 0.2135, 0, 0.84], ["F", "4i", 0.0529, 0, 0.8972], ["F", "4i", 0.1141, 0, 0.5207], ["F", "4i", 0.2573, 0, 0.3095], ["F", "4i", 0.353, 0, 0.8096]], "relaxed_in": "r²SCAN+U (U = 2.5 eV on Fe)", "starting_structure": "a calculated one from the Alexandria database"}, "values": {"infrared_active_lines": 15, "strongest_line_cm-1": null}, "ground_state": {"method": "r²SCAN+U", "program": "dft", "energy_above_hull_meV_per_atom": 281, "magnetic_order": "antiferromagnetic"}, "notes_on_the_results": {"notes": ["In r²SCAN+U the gap is under 0.3 eV, so the crystal was relaxed again in PBEsol+U, with a U of 3.5 eV on Fe. These results are for that crystal, and the structure that is given is the one from which it began. The new cell is 0.7% smaller, and its gap on the k-mesh is 0.06 eV. In PBEsol+U the gap is only 0.06 eV, under our limit of 0.1 eV, below which the response to a field may not be converged. The response to a field didn't converge with the k-points. The DFT code puts the error of ε∞ at 9.9e+02. So the spectrum's numbers are only as calculated, and the instability is unsure too. None but the number of lines counts as a value.", "The second strongest line, at 72i cm⁻¹, is 81% as strong as the strongest, so a small error could make them change places.", "The Born charges, as means over directions and each element's atoms, are 2.77 for Fe, 3.28 for Sb and −1.51 for F. A line's dipole needn't follow from the mean Born charges, since their principal values run from −3.55 to −0.41 for F.", "An imaginary frequency means that in PBEsol+U the crystal would distort along that vibration. Moving the atoms along the vibration at 86i cm⁻¹ would lower the space group to P-1.", "The highest longitudinal wave lies at 509 cm⁻¹.", "The remaining notes are on the crystal's structure and ground state.", "The crystal's relaxation moved far from the starting structure."]}, "run_times": {"this_property": ["PBEsol+U single point, 4 runs (12 atoms, spin-polarised): from 7 s (24 k-points, light settings) to 21 s (50 k-points) on 4 vCPUs (Intel Xeon), summing to 59 s.", "PBEsol+U search for the lowest filling of the orbitals, 2 runs (12 atoms, 16 k-points, spin-polarised, light settings): 14 to 31 s each on 4 vCPUs (Intel Xeon).", "PBEsol+U relaxation, 3 runs (12 atoms, spin-polarised): from 23 s (96 k-points, 10 steps) to 1.7 min (192 k-points, 8 steps) on 16 vCPUs (Intel Xeon), summing to 2.8 min.", "PBEsol+U single point with band energies, 5 runs (12 atoms, 480 k-points, spin-polarised): from 33 s (bands at 17 k-points) to 62 s (bands at 47 k-points) on 16 vCPUs (Intel Xeon), summing to 4.1 min.", "PBEsol+U DFPT Γ-point phonons, permittivity and Born charges with their ground state (12 atoms, 192 k-points, spin-polarised): 38 min on 32 vCPUs (Intel Xeon).", "PBEsol+U DFPT permittivity and Born charges with their ground state (12 atoms, 784 k-points, spin-polarised): 1.8 h on 32 vCPUs (Intel Xeon).", "Together these used 79 vCPU-hours."]}}